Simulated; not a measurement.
{"formula": "Ni", "space_group": "Fm-3m", "property": "the elastic constants, and the bulk, shear and Young's moduli", "method": {"name": "small strains, starting from the crystal as relaxed in optB86b-vdW", "program": "VASP 6.6.1", "run_in": "optB86b-vdW", "as_run": ["VASP strained the relaxed crystal, in optB86b-vdW."], "in_general": "The cell is strained slightly along each independent direction, its atoms are relaxed, and the elastic constants are read from the stresses, in the ground state's own method and magnetic order. The moduli are Hill's means for a dense polycrystal at 0 K. They say how a perfect crystal gives at first, and nothing of when it yields or breaks. Our DFT code, VASP or ABINIT gives the forces and stresses, and our own scripts fit the constants to them. Outside our DFT code they also relax the atoms, and they correct VASP's stress for its cutoff."}, "notes": ["VASP strained the relaxed crystal, in optB86b-vdW."], "values": {"bulk_modulus_in_GPa": 214, "shear_modulus_in_GPa": 101, "Young's_modulus_in_GPa": 261}, "structure": {"cell": {"a": 3.49}, "sites": [["Ni", "4a", 0, 0, 0]], "relaxed_in": "optB86b-vdW", "starting_structure": "a measured one from the Crystallography Open Database"}, "notes_on_the_results": {"notes": ["Elastic constants in GPa (atoms relaxed under strains of about 2%): C₁₁ = 299, C₁₂ = 172, C₄₄ = 138.", "A polycrystal, by Hill's mean: bulk modulus 214 GPa, shear modulus 101 GPa, Young's modulus 261 GPa, Poisson's ratio 0.30."]}, "run_times": {"this_calculation": ["The learned potential PET-OMat, finite-difference Hessian to precondition DFT's relaxation, 3 runs (1 atom): 1 s each on 4 vCPUs (Intel Xeon), summing to 3 s.", "VASP, optB86b-vdW relaxation in a fixed cell for the elastic constants, 3 runs (1 atom, 33×33×33 k-mesh, spin-polarised, 1 step): 46 s to 3.8 min each on 16 vCPUs (AMD EPYC), summing to 8.3 min.", "Together these used 2.2 vCPU-hours."]}}